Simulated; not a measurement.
{"material": "amorphous Zr₀.₆Ga₀.₄O₁.₁N₀.₄₇ on 4H-SiC", "family": "amorphous insulators on GaN and silicon carbide", "design": {"channel": "4H-SiC", "host": "Zr", "guest": "Ga", "share": 0.4, "nitrogen": 0.3}, "what": "one cell of amorphous Zr₀.₆Ga₀.₄O₁.₁N₀.₄₇", "formula": "Ga17Zr26N21O46", "method": "Quenched from the melt with the learned potential PET-MAD, which also gave the vibrations, and relaxed with its cell in r²SCAN (our DFT code). The gap with vibrations is from one snapshot, so its difference from the gap at rest is noisy. A gap is at Γ. It passes over one filled level for every 20 anions, and up to as many empty ones that are spread over fewer than ten atoms. The optical permittivity is from r²SCAN in VASP.", "check_against_measurements": {"summary": "Barriers for holes were compared with 18 photoemission values from three groups, mostly of simple oxides on GaN. A change of insulator within one group's values was 0.63 eV off, against 1.03 eV for predicting no change, but among the metal oxides alone it was hardly better than predicting no change. Barriers for electrons failed the same check (1.6 eV off, no better than no change), and oxynitrides, the interface's own dipole and the other properties are unchecked.", "properties": {"barrier for holes": {"bar": "missed, with an error in a change of 0.63 eV, where 0.5 was allowed and predicting no change gives 1.03", "least_change_taken_as_resolved": "0.65 eV"}}, "failed": {"barrier for electrons": "an error in a change of 1.63 eV, against a bar of 0.50 and 1.60 for predicting no change"}}, "known_limit": "Against 12 measured cases on GaN and SiC, ten of this method's conduction edges were within about 0.8 eV, as often high as low. MgO's was about 3 eV too low, and that of an oxide of Al and Ti 1.5 eV too high. So a change in the barrier for electrons between insulators was no better than predicting none.", "caveats": ["By our own rule, a cell is partly crystallised if its cations' strongest Bragg peak is over half a perfect crystal's. Glassy ones have 0.15 to 0.4 of it, and some lie between.", "The hybrid's gaps of these glasses can miss those of real films by about 2 eV either way. Silica's is 9.9 eV against a measured 8.9 (Afanas'ev and Stesmans, 2000), and MgO's barriers on GaN are 2.3 eV for holes and 0.1 for electrons, against a measured 1.2 and 2.8 (Supardan and colleagues, 2019)."], "quench_ps": 13.8, "partly_crystallised": false, "density_g_cm3": 5.135, "optical_permittivity_zz": 4.77, "gap_ev": {"r2scan": 3.065, "hse06": 3.904, "dielectric_dependent_pbe0": 4.323, "dielectric_dependent_pbe0_with_vibrations": 4.131}, "cations": {"Ga": {"anions_around": 4.176, "median_bond_angstrom": 1.898}, "Zr": {"anions_around": 6.154, "median_bond_angstrom": 2.159}}, "largest_force_left_ev_angstrom": 0.029, "structure_from_learned_potential": {"lattice_angstrom": [[11.421, 0.0, 0.0], [0.0, 11.421, 0.0], [0.0, 0.0, 11.421]], "sites_fractional": [["O", 0.9885, 0.7408, 0.6395], ["Zr", 0.5087, 0.5686, 0.5901], ["O", 0.1846, 0.0477, 0.8974], ["N", 0.8098, 0.8488, 0.0178], ["N", 0.3141, 0.9361, 0.0874], ["Zr", 0.3555, 0.84, 0.6955], ["Zr", 0.896, 0.7578, 0.1487], ["Zr", 0.8204, 0.1298, 0.7179], ["Zr", 0.0806, 0.317, 0.2834], ["O", 0.2926, 0.1143, 0.4769], ["Zr", 0.344, 0.7967, 0.2092], ["O", 0.1071, 0.4101, 0.5824], ["N", 0.6729, 0.5202, 0.2646], ["O", 0.9601, 0.6033, 0.1061], ["O", 0.7702, 0.1188, 0.8979], ["O", 0.2654, 0.3956, 0.7347], ["Ga", 0.2971, 0.0746, 0.179], ["N", 0.2334, 0.6857, 0.1004], ["Zr", 0.3089, 0.5146, 0.3453], ["O", 0.5813, 0.7782, 0.9231], ["Ga", 0.576, 0.3925, 0.2213], ["Ga", 0.1849, 0.0257, 0.3968], ["Zr", 0.8064, 0.1954, 0.1916], ["O", 0.4126, 0.6508, 0.3029], ["N", 0.044, 0.8104, 0.8883], ["N", 0.9517, 0.013, 0.7503], ["O", 0.5743, 0.4101, 0.6311], ["Ga", 0.3969, 0.2676, 0.3256], ["N", 0.6338, 0.2601, 0.1184], ["O", 0.9629, 0.2667, 0.155], ["Zr", 0.254, 0.2728, 0.5748], ["Ga", 0.8551, 0.6606, 0.6997], ["O", 0.4082, 0.9892, 0.7818], ["O", 0.2986, 0.9093, 0.3442], ["O", 0.1681, 0.6184, 0.4384], ["Zr", 0.069, 0.4057, 0.7701], ["N", 0.1498, 0.1074, 0.2466], ["Ga", 0.7144, 0.9347, 0.3188], ["N", 0.7225, 0.596, 0.7665], ["O", 0.9877, 0.065, 0.0382], ["Ga", 0.9155, 0.0714, 0.4351], ["O", 0.6554, 0.2147, 0.686], ["O", 0.5373, 0.3315, 0.3831], ["O", 0.668, 0.9829, 0.6798], ["Zr", 0.928, 0.9441, 0.9165], ["Zr", 0.6348, 0.8714, 0.0488], ["Ga", 0.114, 0.0435, 0.7423], ["Ga", 0.4386, 0.0085, 0.4202], ["N", 0.3087, 0.1864, 0.0471], ["O", 0.9362, 0.5191, 0.7256], ["O", 0.5159, 0.7913, 0.1629], ["Zr", 0.7505, 0.4221, 0.7223], ["O", 0.474, 0.1933, 0.8585], ["Ga", 0.1095, 0.7719, 0.741], ["Zr", 0.3675, 0.0499, 0.9421], ["N", 0.4613, 0.5562, 0.772], ["O", 0.8959, 0.0577, 0.27], ["O", 0.0218, 0.2127, 0.4212], ["O", 0.0398, 0.8588, 0.1519], ["O", 0.5703, 0.8865, 0.3773], ["O", 0.7341, 0.7899, 0.2325], ["O", 0.545, 0.0372, 0.0186], ["O", 0.3729, 0.4306, 0.9421], ["Zr", 0.5156, 0.0821, 0.6664], ["Ga", 0.2149, 0.5527, 0.5818], ["O", 0.1349, 0.5232, 0.9013], ["N", 0.8006, 0.9403, 0.4543], ["N", 0.4296, 0.1112, 0.2757], ["O", 0.7628, 0.2744, 0.3327], ["O", 0.5946, 0.6724, 0.4694], ["Zr", 0.6316, 0.216, 0.935], ["O", 0.5258, 0.7475, 0.6726], ["Ga", 0.3343, 0.3482, 0.0723], ["Zr", 0.6516, 0.2697, 0.5074], ["N", 0.9535, 0.4371, 0.3661], ["O", 0.8285, 0.1709, 0.5331], ["Zr", 0.1196, 0.5464, 0.0777], ["O", 0.7838, 0.7485, 0.5769], ["O", 0.2494, 0.3258, 0.3823], ["O", 0.0445, 0.9635, 0.4524], ["Zr", 0.1954, 0.8288, 0.9867], ["Zr", 0.6303, 0.8554, 0.5564], ["O", 0.1448, 0.1817, 0.6673], ["N", 0.4517, 0.9339, 0.5691], ["Ga", 0.0332, 0.5784, 0.3607], ["N", 0.2312, 0.6644, 0.6969], ["Zr", 0.1162, 0.1948, 0.0184], ["O", 0.6887, 0.0347, 0.1959], ["O", 0.1643, 0.3583, 0.1025], ["O", 0.6339, 0.3712, 0.8611], ["O", 0.412, 0.2409, 0.6431], ["O", 0.1874, 0.9097, 0.6801], ["Zr", 0.3049, 0.5965, 0.8549], ["Ga", 0.0288, 0.0127, 0.1894], ["Zr", 0.4459, 0.3676, 0.7794], ["Ga", 0.7868, 0.4507, 0.3637], ["O", 0.0642, 0.2824, 0.8913], ["Ga", 0.5517, 0.1196, 0.1671], ["N", 0.3194, 0.7784, 0.8739], ["Zr", 0.9383, 0.3288, 0.5372], ["O", 0.1441, 0.501, 0.2564], ["N", 0.7766, 0.414, 0.5304], ["O", 0.945, 0.7141, 0.3434], ["Zr", 0.5947, 0.6817, 0.2975], ["Ga", 0.5848, 0.667, 0.8114], ["O", 0.5625, 0.1166, 0.4875], ["N", 0.3603, 0.4997, 0.5163], ["Zr", 0.9258, 0.8173, 0.4887], ["N", 0.4061, 0.3983, 0.2119], ["N", 0.8998, 0.2982, 0.7169]]}, "structure_after_r2scan": {"lattice_angstrom": [[11.258, -0.021, 0.08], [-0.021, 11.155, -0.183], [0.08, -0.183, 11.815]], "sites_fractional": [["O", 0.9907, 0.7492, 0.6355], ["Zr", 0.5014, 0.5671, 0.5957], ["O", 0.1968, 0.0671, 0.8839], ["N", 0.8132, 0.8511, 0.0233], ["N", 0.3062, 0.9325, 0.0857], ["Zr", 0.3564, 0.8402, 0.6947], ["Zr", 0.8959, 0.754, 0.1472], ["Zr", 0.819, 0.1256, 0.7111], ["Zr", 0.0801, 0.3124, 0.2833], ["O", 0.2918, 0.1188, 0.4756], ["Zr", 0.337, 0.7935, 0.2023], ["O", 0.1105, 0.4135, 0.583], ["N", 0.6753, 0.5241, 0.2772], ["O", 0.9585, 0.5955, 0.1025], ["O", 0.7665, 0.1126, 0.8885], ["O", 0.2673, 0.4001, 0.7412], ["Ga", 0.298, 0.0754, 0.1769], ["N", 0.2332, 0.6778, 0.0854], ["Zr", 0.3056, 0.512, 0.3522], ["O", 0.5804, 0.7785, 0.929], ["Ga", 0.5782, 0.3948, 0.23], ["Ga", 0.1845, 0.0292, 0.3915], ["Zr", 0.8014, 0.1962, 0.2025], ["O", 0.4037, 0.6503, 0.2997], ["N", 0.0385, 0.8172, 0.8841], ["N", 0.9545, 0.0177, 0.7509], ["O", 0.5707, 0.4106, 0.6353], ["Ga", 0.3969, 0.265, 0.3256], ["N", 0.6372, 0.2614, 0.1229], ["O", 0.9597, 0.2637, 0.1609], ["Zr", 0.26, 0.2814, 0.5725], ["Ga", 0.8593, 0.6603, 0.6893], ["O", 0.4272, 0.9832, 0.7824], ["O", 0.2966, 0.9073, 0.3395], ["O", 0.1643, 0.6221, 0.4402], ["Zr", 0.0707, 0.3971, 0.7687], ["N", 0.1499, 0.1097, 0.2486], ["Ga", 0.7187, 0.9334, 0.3168], ["N", 0.7282, 0.6027, 0.7653], ["O", 0.0039, 0.0549, 0.0354], ["Ga", 0.915, 0.07, 0.4316], ["O", 0.6548, 0.2175, 0.6801], ["O", 0.5312, 0.3359, 0.3911], ["O", 0.6734, 0.98, 0.6706], ["Zr", 0.9199, 0.95, 0.9129], ["Zr", 0.6358, 0.8684, 0.0565], ["Ga", 0.116, 0.0576, 0.7391], ["Ga", 0.4378, 0.0057, 0.4213], ["N", 0.3196, 0.1808, 0.0493], ["O", 0.9426, 0.5191, 0.7199], ["O", 0.5112, 0.7889, 0.1656], ["Zr", 0.7508, 0.4237, 0.7236], ["O", 0.4786, 0.1925, 0.8626], ["Ga", 0.1071, 0.7826, 0.7407], ["Zr", 0.3726, 0.0372, 0.9395], ["N", 0.4611, 0.5579, 0.7774], ["O", 0.8934, 0.0509, 0.2697], ["O", 0.0208, 0.2123, 0.419], ["O", 0.0451, 0.8524, 0.155], ["O", 0.5735, 0.8786, 0.3772], ["O", 0.7318, 0.7869, 0.2272], ["O", 0.5476, 0.0357, 0.0216], ["O", 0.3718, 0.4298, 0.9467], ["Zr", 0.5187, 0.0817, 0.6648], ["Ga", 0.2046, 0.5619, 0.5807], ["O", 0.1308, 0.522, 0.8994], ["N", 0.7999, 0.9349, 0.4511], ["N", 0.4303, 0.1061, 0.276], ["O", 0.7554, 0.2735, 0.3425], ["O", 0.5789, 0.6693, 0.4717], ["Zr", 0.6344, 0.2172, 0.9405], ["O", 0.5292, 0.7486, 0.6757], ["Ga", 0.3435, 0.3473, 0.0756], ["Zr", 0.6479, 0.272, 0.5085], ["N", 0.9546, 0.4353, 0.3699], ["O", 0.8301, 0.1697, 0.5334], ["Zr", 0.1194, 0.5346, 0.0716], ["O", 0.7857, 0.7369, 0.5648], ["O", 0.2471, 0.3257, 0.3808], ["O", 0.0462, 0.9637, 0.4517], ["Zr", 0.1856, 0.8251, 0.9897], ["Zr", 0.6329, 0.8494, 0.5501], ["O", 0.1398, 0.2019, 0.6694], ["N", 0.4489, 0.9312, 0.566], ["Ga", 0.0343, 0.5788, 0.3544], ["N", 0.2311, 0.6702, 0.6981], ["Zr", 0.1247, 0.1935, 0.009], ["O", 0.6853, 0.0326, 0.1995], ["O", 0.169, 0.3533, 0.1024], ["O", 0.6396, 0.3703, 0.8625], ["O", 0.4099, 0.2371, 0.6503], ["O", 0.1912, 0.9196, 0.6806], ["Zr", 0.3004, 0.6001, 0.855], ["Ga", 0.0302, 0.0124, 0.1867], ["Zr", 0.445, 0.3655, 0.787], ["Ga", 0.7868, 0.4558, 0.3752], ["O", 0.0555, 0.2847, 0.8969], ["Ga", 0.5494, 0.1198, 0.1659], ["N", 0.3119, 0.788, 0.8727], ["Zr", 0.9403, 0.332, 0.5387], ["O", 0.1474, 0.5041, 0.2536], ["N", 0.7769, 0.4191, 0.5357], ["O", 0.9444, 0.7149, 0.3376], ["Zr", 0.5856, 0.6863, 0.3033], ["Ga", 0.5864, 0.672, 0.8113], ["O", 0.5629, 0.1133, 0.4873], ["N", 0.3517, 0.4954, 0.5211], ["Zr", 0.9301, 0.8143, 0.4843], ["N", 0.4077, 0.3959, 0.2163], ["N", 0.8998, 0.2982, 0.7134]]}, "run_times": ["r²SCAN and HSE06 on the channel's crystal in our DFT code (8 atoms): 8 s on 16 vCPUs (Intel Xeon).", "melt, quench and vibrations of the glass with PET-MAD, 6 runs (110 atoms): 1,210 to 2,549 s each on 4 vCPUs (AMD EPYC, Intel Xeon).", "r²SCAN relaxation of the glass in our DFT code, 6 runs (110 atoms): 257 to 848 s each on 16 vCPUs (Intel Xeon).", "levels of the glass in our DFT code, once with HSE06 and twice with dielectric-dependent PBE0, 6 runs (110 atoms): 378 to 1,066 s each on 16 vCPUs (Intel Xeon).", "melt and quench of the insulator on the channel with PET-MAD, 10 runs (281 atoms): 705 to 1,694 s each on 16 vCPUs (AMD EPYC, Intel Xeon).", "r²SCAN relaxation of the stack in our DFT code, 10 runs (377 atoms): 244 to 441 s each on 16 vCPUs (Intel Xeon)."]}